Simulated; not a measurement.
{"formula": "MnPd5P", "space_group": "P4/mmm", "property": "magnetocrystalline anisotropy and orbital moments", "method": {"name": "r²SCAN with spin–orbit coupling, in the projected form, by second variation, summed by tetrahedra", "program": "dft", "known_error": "On 20 ferromagnetic metals in our tests, given their measured structures and orders, it had the measured easy direction for 16 and the anisotropy constant within a factor of two for 10, but another order can reverse its sign. r²SCAN has no unique form for spins that can tilt. On 60 random magnets with small cells, in the DFT code but with smearing, older PAW data and coarser k-meshes, the spin–orbit part in its multicollinear form, which we trust less, differed from the projected form's by a median of 21%, and had the other sign for 6. In the projected form, second variation came within 10% of self-consistent runs for 56 of the 58 of those that had both."}, "notes": ["The anisotropy is for 0 K, and includes the dipolar energy. We haven't tested the orbital moments against measurements.", "An element's sites are numbered as they come in the structure.", "The remaining notes are on the crystal's structure and ground state.", "r²SCAN can give a metal moments that are too large, or that the real one lacks, and can choose the wrong order."], "caution": "Some of these results are doubtful; see the notes after them.", "values": {"anisotropy_constant_MJ_per_m3": -0.093, "anisotropy_energy_meV_per_magnetic_atom": -0.061, "easy_plane_at_right_angles_to": "c", "direction_is_clear_of_the_k_point_error": true, "field_that_turns_it_out_of_the_plane_T": 0.45, "spin_magnetisation_T": 0.52, "orbital_moments_μB": {"spins along c": {"Mn": 0.014, "Pd1": 0.008}, "spins along a": {"Mn": 0.014, "Pd1": 0.009}}}, "measured": ["Measured: saturation moment per atom 0.5714 μB (anti-CeCoIn5-type tetragonal, powder, 2 K, isothermal magnetization)."], "structure": {"cell": {"a": 3.904, "c": 6.85}, "sites": [["Mn", "1a", 0, 0, 0], ["Pd", "1c", 0.5, 0.5, 0], ["Pd", "4i", 0, 0.5, 0.2937], ["P", "1d", 0.5, 0.5, 0.5]], "relaxed_in": "r²SCAN", "starting_structure": "a calculated one, made by putting other elements into a structure from the Materials Project or the Crystallography Open Database and relaxing it with the learned potential PET-OMat"}, "ground_state": {"method": "r²SCAN", "program": "dft", "energy_above_hull_meV_per_atom": 0, "magnetic_order": "ferromagnetic"}, "notes_on_the_results": {"notes": ["Spin–orbit coupling is added to the collinear state by second variation. In r²SCAN the spin moments within atomic spheres are Mn 4.26, Pd1 0.15, Pd2 0.06 μB.", "The spins lie in the plane at right angles to c. Along c they cost 0.061 meV per magnetic atom more, so K = −0.093 MJ/m³, to within about 0.029 from the k-points and how they are summed.", "In meV per magnetic atom, the energy along a less that along c is made of +0.008 from spin–orbit coupling in second variation with smearing, −0.009 from removing the smearing and −0.060 from the dipolar fields between the atoms (without a sample's shape). Half the change in each element's spin–orbit energy is Mn +0.046, Pd −0.051, P −0.001. That splits what two elements cause together equally between them, and would add up to the first part if second order were exact. Here the shares add up to −0.006, which is far from it, so they are at best a rough guide to which element causes the anisotropy.", "Orbital moments are means over a site's atoms, projected on orthogonalised (Löwdin) atomic orbitals, in second variation, and positive where parallel to the atom's spin.", "As a magnet it has no easy axis, and so no magnetic hardness.", "The elements' parts nearly cancel, so second variation may be far off a self-consistent result.", "The dipolar part is summed over the spin density of the run without spin–orbit coupling. It leaves out each atom's field on itself, taking an atom to be all the points that lie nearest to it. With touching spheres as the atoms, it would be −0.059 meV per magnetic atom, in place of −0.060.", "In its projected form, r²SCAN sees the spin density only along the direction that is being tested, so a tilt of the spins away from that direction has no exchange field.", "By the DFT code's own check, second variation's spin–orbit part may be off even in sign, through terms of higher order in the coupling or too coarse a k-mesh.", "The finest k-mesh has 3,456 points. The directions' energies are summed on it by tetrahedra, which have no smearing but converge more slowly with the k-mesh. The density, the spin and orbital moments and the elements' shares have a Gaussian smearing of 0.1 eV. The PAW data and the cutoff, of 528 eV, are the defaults of the DFT code."]}, "run_times": {"this_property": ["r²SCAN single point (7 atoms, 432 k-points, spin-polarised): 19 s on 4 vCPUs (Intel Xeon).", "NumPy and SciPy, dipolar sum over the spin density: 3 s on 4 vCPUs (Intel Xeon).", "r²SCAN single point with force-theorem magnetic anisotropy, continued from the converged state (7 atoms, 432 k-points, 3,456-point k-mesh for the non-self-consistent bands, spin-polarised): 2.5 min on 4 vCPUs (Intel Xeon).", "Together these used 11 vCPU-minutes."]}}